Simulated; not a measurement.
{"formula": "MgNbO3F", "space_group": "C2/m", "property": "electric field gradients and quadrupole couplings", "method": {"name": "r²SCAN", "program": "dft", "known_error": "In our tests on 74 crystals, 83 quadrupole couplings of various elements lay typically 10% from the measured ones, and within 25% four times in five, though small ones can be far off."}, "notes": ["The gradients are for atoms at rest. Vzz is the tensor's principal value of largest size. A coupling is the size of eQVzz/h, for the isotope's tabulated quadrupole moment Q (Stone, IAEA, INDC(NDS)-0833, 2021). A site's number counts its element's sites in the structure's order.", "The remaining notes are on the crystal's structure and ground state.", "In a wide-gap oxide of Ti, V, Nb, Ta, Mo or W, the gap in r²SCAN is typically 0 to 15% below the measured edge of absorption, by our tests."], "caution": "Some of these results are doubtful; see the notes after them.", "structure": {"cell": {"a": 12.917, "b": 3.803, "c": 6.692, "beta": 106.01}, "sites": [["Mg", "4i", 0.0975, 0, 0.1972], ["Nb", "4i", 0.1844, 0, 0.7802], ["O", "4i", 0.063, 0, 0.8691], ["O", "4i", 0.1375, 0, 0.5074], ["O", "4i", 0.2661, 0, 0.1528], ["F", "4i", 0.3601, 0, 0.7989]], "relaxed_in": "r²SCAN", "starting_structure": "a calculated one from the Open Quantum Materials Database"}, "values": {"sites": {"Mg": {"Vzz_1e21_V_per_m2": -0.85, "asymmetry": 0.07, "isotope": "25Mg", "quadrupole_coupling_size_MHz": 4.1, "highest_NQR_line_MHz": 1.23}, "Nb": {"Vzz_1e21_V_per_m2": 4.96, "asymmetry": 0.67, "Vzz_axis": "at 53° to its shortest bond (to O)", "isotope": "93Nb", "quadrupole_coupling_size_MHz": 38.4, "highest_NQR_line_MHz": 6.16}, "O1": {"Vzz_1e21_V_per_m2": -1.62, "asymmetry": 1.0, "isotope": "17O", "quadrupole_coupling_size_MHz": 1.0, "highest_NQR_line_MHz": 0.265}, "O2": {"Vzz_1e21_V_per_m2": 1.68, "asymmetry": 0.59, "isotope": "17O", "quadrupole_coupling_size_MHz": 1.04, "highest_NQR_line_MHz": 0.295}, "O3": {"Vzz_1e21_V_per_m2": 3.8, "asymmetry": 0.43, "isotope": "17O", "quadrupole_coupling_size_MHz": 2.35, "highest_NQR_line_MHz": 0.682}, "F": {"Vzz_1e21_V_per_m2": -5.4, "asymmetry": 0.38}}}, "ground_state": {"method": "r²SCAN", "program": "dft", "energy_above_hull_meV_per_atom": 49, "magnetic_order": "none"}, "notes_on_the_results": {"notes": ["By Löwdin's projections, Nb's d orbitals hold 3.08 electrons, and dxy + dx²−y² − (dxz + dyz)/2 − dz² is +0.05, with z along the axis of Vzz. These counts move charge from anions to cations, so they compare only between sites with like neighbours, and to about 0.03 electron. A positive imbalance makes Vzz more positive, but uneven p orbitals, which aren't counted, often outweigh it.", "Where the asymmetry is near 1, Vzz's sign and axis say little.", "The remaining notes are on the crystal's structure and ground state.", "The crystal's relaxation began in space group P-1 with 12 atoms in the primitive cell, and ended within 0.03 Å of the higher symmetry of space group C2/m."]}, "run_times": {"this_property": ["r²SCAN single point with electric field gradients (12 atoms, 240 k-points): 7 s on 16 vCPUs (AMD EPYC).", "r²SCAN single point (12 atoms, 240 k-points): 10 s on 16 vCPUs (AMD EPYC).", "Together these used 4.5 vCPU-minutes."]}}